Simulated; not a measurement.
{"formula": "Ti2MnCu", "space_group": "P4/mmm", "property": "relaxed structure and formation energy", "method": {"name": "r²SCAN", "program": "dft", "known_error": "On magnetic metals in our tests, it missed measured formation enthalpies by 0.08 eV per atom and volumes by 2% on average. Its competing phases and elements may have used any of our builds. Put on one zero, their energies agreed within 0.13 meV per atom in nine of ten, but about one magnetic run in fifty ended in another state."}, "notes": ["A learned potential took the relaxation's first steps, and DFT finished it. No distortion of lower symmetry was looked for, except any that an order of spins or orbitals brings, so the crystal may be unstable against one.", "The hull is built from a list of measured and predicted phases of these elements, in the same method. Most of those were relaxed by a learned potential and then loosely by DFT, which in a few left the potential's cell as it was.", "In our tests the cohesive energies of 22 transition metals missed by 0.4 eV per atom on average, and a compound carries its elements' errors in proportion.", "The states at the Fermi level are averaged over about 0.1 eV.", "The formation energy is relative to ω-Ti (lower in r²SCAN than its usual form), antiferromagnetic δ-Mn (lower in r²SCAN than its usual form) and fcc Cu.", "r²SCAN can give a metal moments that are too large, or that the real one lacks, and can choose the wrong order."], "values": {"formation_energy_eV_per_atom": -0.072, "energy_above_hull_meV_per_atom": 71, "cohesive_energy_eV_per_atom": 4.2, "band_gap_eV": 0.0, "states_at_fermi_level_per_eV_per_atom": 1.16, "unenhanced_sommerfeld_coefficient_mJ_per_K2_per_mol_of_atoms": 2.73, "density_g_per_cm3": 6.18, "volume_Å3_per_atom": 14.38, "magnetic_order": "ferrimagnetic", "kind_of_order_is_decided_in_this_method": true, "net_moment_μB_per_formula_unit": 0.13, "dimensions_of_bonding": 3, "is_polar": false, "nearest_neighbours_Å": {"Ti–Cu": 2.65, "Ti–Mn": 2.65}, "neighbours": {"Ti": "4 Mn at 2.65 Å, 4 Cu at 2.65 Å and 6 Ti (4 at 3.05 and 2 at 3.09 Å)", "Mn": "8 Ti at 2.65 Å, 4 Cu at 3.05 Å and 2 Mn at 3.09 Å", "Cu": "8 Ti at 2.65 Å, 4 Mn at 3.05 Å and 2 Cu at 3.09 Å"}, "lowest_mixture_of_other_formulas": [{"formula": "Ti2MnCu2", "space_group": "I4/mmm", "share_of_atoms": 0.417, "formation_energy_eV_per_atom": -0.175, "structure_is_from": "our own calculations"}, {"formula": "TiMn", "space_group": "Pm-3m", "share_of_atoms": 0.333, "formation_energy_eV_per_atom": -0.124, "structure_is_by_analogy": true}, {"formula": "Ti2Cu", "space_group": "I4/mmm", "share_of_atoms": 0.25, "formation_energy_eV_per_atom": -0.117, "structure_is_from": "the Materials Project"}], "energy_above_that_mixture_meV_per_atom": 71}, "structure": {"cell": {"a": 4.316, "c": 3.088}, "sites": [["Ti", "2e", 0, 0.5, 0.5], ["Mn", "1a", 0, 0, 0], ["Cu", "1c", 0.5, 0.5, 0]], "relaxed_in": "r²SCAN", "before_relaxation": {"source": "a calculated one from the Alexandria database", "space_group": "P4/mmm", "cell": {"a": 4.226, "c": 3.083}, "sites": [["Ti", "2e", 0, 0.5, 0.5], ["Mn", "1a", 0, 0, 0], ["Cu", "1c", 0.5, 0.5, 0]]}}, "notes_on_the_results": {"notes": ["Another structure of this formula, one from OQMD in space group P4/mmm too but with its atoms arranged differently, lies 56 meV per atom below the crystal. That structure has a formation energy of −0.128 eV per atom and 13.6 Å³ per atom, and is listed with 4 atoms in its primitive cell. On its own mesh of k-points, that structure's gap is zero in r²SCAN."]}, "run_times": {"relaxation_and_ground_state": ["The learned potential PET-OMat, first guess at the structure, which DFT may not use (4 atoms): 9 s on 4 vCPUs (AMD EPYC).", "r²SCAN single point, 10 runs (spin-polarised): from 20 s (4 atoms, 160 k-points) to 17 min (8 atoms, 448 k-points, light settings) on 4 vCPUs (Intel Xeon), summing to 40 min.", "r²SCAN single point (16 atoms, 256 k-points, spin-polarised, light settings): 1.7 min on 16 vCPUs (Intel Xeon).", "r²SCAN relaxation, 2 runs (4 atoms): 14 s (648 k-points, 5 steps) and 40 s (686 k-points, spin-polarised, 9 steps) on 4 vCPUs (Intel Xeon).", "r²SCAN relaxation, 3 runs: from 21 s (4 atoms, 3,630 k-points, 6 steps) to 59 s (16 atoms, 243 k-points, spin-polarised, 5 steps) on 16 vCPUs (Intel Xeon), summing to 1.8 min.", "r²SCAN single point, 9 runs (light settings): from 8 s (4 atoms, 784 k-points) to 88 s (16 atoms, 196 k-points, spin-polarised) on 4 vCPUs (Intel Xeon), summing to 4.3 min.", "r²SCAN single point (16 atoms, 224 k-points, spin-polarised, light settings): 33 s on 16 vCPUs (Intel Xeon).", "r²SCAN relaxation, 3 runs (16 atoms, spin-polarised): from 3.1 min (243 k-points, 7 steps) to 17 min (196 k-points, 13 steps) on 16 vCPUs (Intel Xeon), summing to 31 min.", "r²SCAN single point with band energies (4 atoms, 3,630 k-points, bands at 333 k-points, spin-polarised): 18 s on 16 vCPUs (Intel Xeon).", "Together these used 12 vCPU-hours."]}}